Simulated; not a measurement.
{"formula": "MgSnN2", "space_group": "Pna2_1", "property": "point defect", "of": {"defect": "N on Sn's site"}, "method": {"name": "HSE06 supercell at one k-point, with the atoms held where r²SCAN left them after a search in PBEsol, and corrected for its size", "program": "VASP 6.6.1, with our DFT code for the band gap and the permittivities, and pydefect 0.10.1 for the correction", "known_error": "This sort of defect wasn't checked systematically, but donors' levels deeper than 0.1 eV were 0.3 eV from measured ones on average, and anion vacancies' 0.5 eV."}, "notes": ["Charges from +1 to −1 were calculated, in a supercell of 64 atoms whose images lie 10.6 Å apart. There, at one mean-value k-point, away from Γ, VASP relaxed 13 defect structures with PBEsol, and then, with r²SCAN, the best at each charge that the defect held. A relaxation stops, often at its first step in the second functional, once it is predicted to gain under 4 meV more in the first or 8 meV in the second, and that gain is counted. One that runs out of steps may have up to 50 meV left. The size correction (after Kumagai and Oba) uses a static permittivity of 8.8 to 10.4 by axis.", "VASP then ran HSE06 on four of the defect's structures and on the perfect cell, with the atoms held. Those are the states that were stable in r²SCAN or might become so, and the hybrid hasn't tested any other charge. The valence-band top is the perfect cell's highest level, moved by r²SCAN's step from its k-point to the true top, and the gap of 2.3 eV is HSE06's by our DFT code. These values leave out spin–orbit coupling, which hardly changes the ground state's gap.", "Only the nearest neighbours are listed, so longer bonds may be left out.", "The remaining notes are on the crystal's structure and ground state.", "The gap in r²SCAN is typically 20 to 30% too narrow, by our tests."], "caution": "Some of these results are doubtful; see the notes after them.", "structure": {"cell": {"a": 5.913, "b": 6.878, "c": 5.477}, "sites": [["Mg", "4a", 0.0831, 0.1246, 0], ["Sn", "4a", 0.0834, 0.6257, 0.0029], ["N", "4a", 0.0788, 0.6221, 0.382], ["N", "4a", 0.0852, 0.1276, 0.3843]], "relaxed_in": "r²SCAN", "starting_structure": "a calculated one from the Materials Project"}, "values": {"host_band_gap_eV": 2.27, "stable_charges": null, "transition_levels": [{"charges": "+1/0", "above_valence_band_eV": 1.84, "below_conduction_band_eV": 0.43}]}, "ground_state": {"method": "r²SCAN", "program": "our DFT code", "energy_above_hull_meV_per_atom": 0, "magnetic_order": "none"}, "notes_on_the_results": {"notes": ["The study in r²SCAN has these doubts. At a charge of 0 the electron is loosely trapped. In our tests such ones came out up to 1.1 eV deeper than in HSE06, so that charge's energy and levels aren't settled. A separate search, for the crystal's doping limits, found this defect lower, with a formation energy at the valence-band top of 4.18 eV at a charge of +2. So which charges are stable isn't settled, nor is any level or energy that this undercuts. The hybrid ran only on its structures, so a level beside a charge of +2 isn't settled here either.", "As the Fermi level rises through the gap, the defect's charge seems to go from +1 to 0. (+1/0) lies 1.84 eV above the valence-band top and 0.43 eV below the conduction-band bottom. No negative state was found to be stable in the gap (but no starting structure put a second electron into the first one's distortion).", "Counting from the valence-band top, the study from r²SCAN's energies, in the same gap, has (+1/0) at 1.61 eV. That study's energy at a charge of 0 isn't plain r²SCAN's, whose self-interaction tends to spread a carrier. The trapped electron's energy is taken from its orbital, as calculated in the same structure without that carrier. Not all of that study's levels are settled.", "At a charge of +1, it has 3 N at 1.38 Å, where Sn had 4 N at 2.07 Å (of which 1 N is now 3.40 Å away), and lies 0.6 Å off the site, and 4 N atoms have moved 0.5 to 0.7 Å off their sites. At a charge of 0, with one unpaired electron and 55% of the atoms' spin on one N, it has 3 N at 1.42 Å, where Sn had 4 N at 2.07 Å (of which 1 N is now 3.34 Å away), and lies 0.6 Å off the site, and 3 N atoms have moved 0.6 to 0.7 Å off their sites.", "At a charge of −1, HSE06 leaves a force of 1.6 eV/Å, net of any in the perfect cell, on an atom of a localised state that misses being stable by 0.35 eV, so that state might gain up to some tenths of an eV by relaxing. With self-interaction taken out, the study in r²SCAN traps an electron 0.66 eV from the conduction-band bottom, at a charge of 0. Methods can differ by half an eV or more on such a carrier, even on one structure."]}, "run_times": {"this_property": ["Our DFT code, r²SCAN single point (16 atoms, 48 k-points): 25 s on 4 vCPUs (AMD EPYC 7R43).", "Our DFT code, HSE06 single point (16 atoms, 54 k-points): 64 s on 16 vCPUs (Intel Xeon).", "Our DFT code, r²SCAN single point with band energies (16 atoms, 108 k-points, bands at 4 k-points): 27 s on 4 vCPUs (Intel Xeon Platinum 8488C).", "Our DFT code, r²SCAN DFPT Γ-point phonons, permittivity and Born charges with their ground state (16 atoms, 72 k-points, 294-point k-mesh for the density and further k-points of its own for the field's response): 64 s on 16 vCPUs (AMD EPYC).", "pydefect, finite-size charge corrections, 19 runs: 2 to 3 s each on 4 vCPUs, summing to 40 s.", "Its runs, timed or not, include those on the perfect crystal, and the semilocal search for the defect's structures."]}}